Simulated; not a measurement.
{"formula": "Sr3Ce2HfN6", "space_group": "C2/m", "property": "spin–orbit splittings at the band edges", "method": {"name": "r²SCAN with spin–orbit coupling", "program": "dft", "known_error": "In our tests on 11 semiconductors with no atom heavier than tellurium, r²SCAN's split-off energies were typically 5% under the measured ones (in Carrier and Wei, arXiv:cond-mat/0403409), while its gaps are usually too narrow, and its spin splittings have had only one test against measurement (Sakano et al., arXiv:1205.3005)."}, "notes": ["The bands, and so the gap, were made self-consistent with spin–orbit coupling, with no atom moved.", "The crystal has an inversion, which with time reversal keeps every level twofold, so no band's spins are split.", "Coordinates of k are in the reciprocal axes of the conventional cell.", "The remaining notes are on the crystal's structure and ground state.", "The gap in r²SCAN is typically 20 to 30% too narrow, by our tests."], "structure": {"cell": {"a": 6.126, "b": 10.614, "c": 6.29, "beta": 108.91}, "sites": [["Sr", "2a", 0, 0, 0], ["Sr", "4g", 0, 0.3363, 0], ["Ce", "4h", 0, 0.1669, 0.5], ["Hf", "2d", 0, 0.5, 0.5], ["N", "4i", 0.2512, 0, 0.7035], ["N", "8j", 0.2262, 0.3418, 0.704]], "relaxed_in": "r²SCAN", "starting_structure": "a calculated one from the Alexandria database"}, "values": {"r²SCAN_gap_without_the_coupling_eV": 1.29, "r²SCAN_gap_with_the_coupling_eV": 1.24, "valence_top_at": "zone-boundary point k = (0, 1, 0)", "conduction_bottom_at": "zone-boundary point k = (0, 1, 0)", "valence_spin_splitting_meV": 0, "valence_spin_splitting_coefficient_α_eV_Å": 0, "conduction_spin_splitting_meV": 0, "conduction_spin_splitting_coefficient_α_eV_Å": 0}, "ground_state": {"method": "r²SCAN", "program": "dft", "energy_above_hull_meV_per_atom": 21, "magnetic_order": "none"}, "notes_on_the_results": {"notes": ["Without the coupling, the valence edge at the zone-boundary point k = (0, 1, 0) has three levels within 260 meV. With it, the second pair of levels there lies 171 meV lower than the first, and the third 358 meV lower. The closest fit to one threefold level has a split-off energy of 197 meV. That doesn't count as a value, since without the coupling another level lies only 214 meV beyond them, and may be among those pairs.", "Without the coupling, the conduction edge isn't a threefold level that lies clear of the other bands, so it gets no split-off energy."]}, "run_times": {"this_property": ["r²SCAN+SOC single point with band energies (12 atoms, 60 k-points, with a search for the band edges over many further k-points): 14 s on 16 vCPUs (Intel Xeon)."]}}